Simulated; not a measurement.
{"formula": "Ca4Al3Si", "space_group": "Pmm2", "property": "electric field gradients and quadrupole couplings", "method": {"name": "r²SCAN", "program": "dft", "known_error": "In our tests on 74 crystals, 83 quadrupole couplings of various elements lay typically 10% from the measured ones, and within 25% four times in five, though small ones can be far off."}, "notes": ["The gradients are for atoms at rest. Vzz is the tensor's principal value of largest size. A coupling is the size of eQVzz/h, for the isotope's tabulated quadrupole moment Q (Stone, IAEA, INDC(NDS)-0833, 2021). A site's number counts its element's sites in the structure's order."], "caution": "Some of these results are doubtful; see the notes after them.", "structure": {"cell": {"a": 4.26, "b": 4.508, "c": 11.36}, "sites": [["Ca", "1a", 0, 0, 0], ["Ca", "1b", 0, 0.5, 0.496], ["Ca", "1c", 0.5, 0, 0.2765], ["Ca", "1d", 0.5, 0.5, 0.7895], ["Al", "1a", 0, 0, 0.7075], ["Al", "1b", 0, 0.5, 0.1995], ["Al", "1c", 0.5, 0, 0.5752], ["Si", "1d", 0.5, 0.5, 0.0722]], "relaxed_in": "r²SCAN", "starting_structure": "a calculated one from the Alexandria database"}, "values": {"sites": {"Ca1": {"Vzz_1e21_V_per_m2": -0.66, "asymmetry": 0.32, "isotope": "43Ca", "quadrupole_coupling_size_MHz": 0.651, "highest_NQR_line_MHz": 0.138}, "Ca2": {"Vzz_1e21_V_per_m2": 0.51, "asymmetry": 0.58, "isotope": "43Ca", "quadrupole_coupling_size_MHz": 0.498, "highest_NQR_line_MHz": 0.103}, "Ca3": {"Vzz_1e21_V_per_m2": 1.08, "asymmetry": 0.21, "isotope": "43Ca", "quadrupole_coupling_size_MHz": 1.06, "highest_NQR_line_MHz": 0.227}, "Ca4": {"Vzz_1e21_V_per_m2": 0.52, "asymmetry": 0.8, "isotope": "43Ca", "quadrupole_coupling_size_MHz": 0.511, "highest_NQR_line_MHz": 0.102}, "Al1": {"Vzz_1e21_V_per_m2": 1.81, "asymmetry": 0.35, "Vzz_axis": "along b", "isotope": "27Al", "quadrupole_coupling_size_MHz": 6.4, "highest_NQR_line_MHz": 1.88}, "Al2": {"Vzz_1e21_V_per_m2": 0.68, "asymmetry": 0.97, "Vzz_axis": "along b", "isotope": "27Al", "quadrupole_coupling_size_MHz": 2.41, "highest_NQR_line_MHz": 0.642}, "Al3": {"Vzz_1e21_V_per_m2": 1.79, "asymmetry": 0.6, "Vzz_axis": "along b", "isotope": "27Al", "quadrupole_coupling_size_MHz": 6.36, "highest_NQR_line_MHz": 1.8}, "Si": {"Vzz_1e21_V_per_m2": 0.76, "asymmetry": 0.9}}}, "ground_state": {"method": "r²SCAN", "program": "dft", "energy_above_hull_meV_per_atom": 65, "magnetic_order": "none"}, "notes_on_the_results": {"notes": ["By Löwdin's projections, Al1's p orbital along the axis of Vzz holds 0.87 electrons, and the two across it 0.89 each on average; Al2's p orbital along the axis of Vzz holds 0.90 electrons, and the two across it 0.80 each on average; Al3's p orbital along the axis of Vzz holds 0.86 electrons, and the two across it 0.88 each on average. These counts move charge from anions to cations, so they compare only between sites with like neighbours, and to about 0.03 electron. In our tests an imbalance of under 0.2 electron followed the gradient poorly.", "At Ca1, Ca2, Ca3, Ca4 and Si, a coarser mesh of k-points may change the gradient by up to a quarter, or by 0.04 × 10²¹ V/m² where it is small.", "Where the asymmetry is near 1, Vzz's sign and axis say little."]}, "run_times": {"this_property": ["r²SCAN single point with electric field gradients, 2 runs (8 atoms): 12 s (800 k-points) and 18 s (1,820 k-points) on 16 vCPUs (AMD EPYC).", "r²SCAN single point (8 atoms, 384 k-points): 29 s on 4 vCPUs (AMD EPYC).", "Together these used 9.9 vCPU-minutes."]}}